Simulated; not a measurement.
{"formula": "LiGaTe2", "space_group": "I-42d", "property": "relaxed structure and ground state", "method": {"name": "rev-vdW-DF2", "program": "VASP 6.6.1", "in_general": "The crystal is relaxed with density functional theory in VASP, a plane-wave PAW code, using rev-vdW-DF2, a nonlocal van der Waals functional, with spin. DFT starts from a learned potential's guess (PET-MAD or PET-OMat) where that lies near the starting structure, and from the starting structure too where the guess goes far. A few collinear magnetic orders are tried wherever a moment survives, and the relaxation keeps the starting symmetry unless such an order lowers it. All this is at 0 K, for perfectly ordered crystals, without zero-point energy, spin–orbit coupling or a Hubbard U. VASP gives the energies, forces and stresses, and our own optimiser moves the atoms and the cell, with the stress corrected for the finite cutoff.", "caveats": ["Spin–orbit coupling, which is left out, may narrow this gap. In our tests on 257 tellurides, pooled over methods from PBE and r²SCAN to hybrids and G₀W₀, it took 0.2 eV off the gap in the median, and up to 0.6."]}, "structure": {"cell": {"a": 6.355, "c": 11.9}, "sites": [["Li", "4a", 0, 0, 0], ["Ga", "4b", 0, 0, 0.5], ["Te", "8d", 0.2614, 0.25, 0.125]], "relaxed_in": "rev-vdW-DF2", "starting_structure": "a calculated one from the Materials Project", "before_relaxation": {"space_group": "I-42d", "cell": {"a": 6.357, "c": 11.859}, "sites": [["Li", "4a", 0, 0, 0], ["Ga", "4b", 0, 0, 0.5], ["Te", "8d", 0.2661, 0.25, 0.125]]}}, "values": {"volume_Å3_per_atom": 30.04, "density_g_per_cm3": 4.59, "formation_energy_eV_per_atom": -0.602, "band_gap_eV": 1.58, "least_direct_gap_eV": 1.58, "magnetic_order": "none"}, "notes_on_the_results": {"notes": ["Relaxed LiGaTe₂: space group I-42d, 8 atoms in the primitive cell, 30.04 Å³ per atom, 4.59 g/cm³", "Neighbours: Li has 4 Te at 2.74 Å [LiTe₄ tetrahedron, angles 107 to 114°]. Ga has 4 Te at 2.65 Å [GaTe₄ tetrahedron]. Te has 2 Ga at 2.65 Å and 2 Li at 2.74 Å.", "Formation energy: −0.602 eV per atom, from bcc Li (space group Im-3m), α-Ga (space group Cmce) and trigonal Te (space group P3_121).", "Magnetism: no moments survive from a start with parallel spins.", "Band gap (rev-vdW-DF2): 1.58 eV, direct, at Γ. Spin–orbit coupling, which is left out, may narrow this gap. In our tests on 257 tellurides, pooled over methods from PBE and r²SCAN to hybrids and G₀W₀, it took 0.2 eV off the gap in the median, and up to 0.6."]}, "run_times": {"this_calculation": ["VASP, rev-vdW-DF2 single point, 2 runs (8 atoms): 22 s (3×3×3 k-mesh, spin-polarised, light settings) and 43 s (5×5×5 k-mesh) on 16 vCPUs.", "The learned potential PET-OMat, finite-difference Hessian to precondition DFT's relaxation (8 atoms): 9 s on 4 vCPUs (AMD EPYC).", "VASP, rev-vdW-DF2 relaxation (8 atoms, 3×3×3 k-mesh, 3 steps): 51 s on 16 vCPUs (AMD EPYC).", "VASP, rev-vdW-DF2 single point with band energies (8 atoms, 36 k-points, bands at 72 k-points): 87 s on 16 vCPUs (Intel Xeon).", "Together these used 55 vCPU-minutes."]}}